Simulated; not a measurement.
{"formula": "Mg2SiO4", "space_group": "I-42d", "property": "large polarons", "method": {"name": "r²SCAN, by Fröhlich's model and Feynman's solution of it, from the band masses, the Born charges and the vibrations at Γ", "program": "dft", "known_error": "In our tests on six simple semiconductors and halides, the electrons' coupling lay within 20% of the value that follows from measurements in five (listed by Devreese, arXiv:cond-mat/0004497) and was half of it in CuCl (whose measured phonon we took from memory), and holes, edges of d or f bands and compounds of Pb, Bi or Po weren't tested."}, "notes": ["Masses are in electron masses, at the polar phonons' energy from each band edge, and α is the Fröhlich coupling. The model leaves out short-range forces, which can trap a carrier whatever its α.", "Here k is in the reciprocal vectors of the cell that is given.", "The remaining notes are on the crystal's structure and ground state.", "The gap in r²SCAN is typically 20 to 30% too narrow, by our tests."], "values": {"electron_frohlich_coupling": 2.73, "electron_polaron_binding_meV": 172, "electron_polaron_mass_m_e": 0.74, "hole_frohlich_coupling": 10.9, "hole_polaron_binding_meV": null, "hole_polaron_mass_m_e": null, "mean_longitudinal_polar_phonon_meV": 61}, "structure": {"cell": {"a": 6.933, "c": 6.442}, "sites": [["Mg", "8d", 0.3146, 0.25, 0.125], ["Si", "4a", 0, 0, 0], ["O", "16e", 0.016, 0.1992, 0.8652]], "relaxed_in": "r²SCAN", "starting_structure": "a calculated one from the Alexandria database"}, "ground_state": {"method": "r²SCAN", "program": "dft", "energy_above_hull_meV_per_atom": 59, "magnetic_order": "none"}, "notes_on_the_results": {"notes": ["ε∞ is 2.66 and ε₀ is 9.23, and 1/ε∞ − 1/ε₀, as a mean over directions, is 0.267. The longitudinal polar modes that screen most lie between 19 and 127 meV. One mean stands for them only roughly.", "Electrons, at Γ: the conductivity mass is 0.42, and α uses ⟨√m⟩² = 0.42. Summed over the polar modes, α is 2.73, and with a mean phonon of 61 meV the length √(ħ/2mω) is 12.3 Å. The polaron is bound by 172 meV, and its mass is 0.74.", "Holes, at a point near k = (0.29, 0, 0): the conductivity mass is 5.9, and α uses ⟨√m⟩² = 6.7. Summed over the polar modes, α is 10.88, and with a mean phonon of 61 meV the length √(ħ/2mω) is 3.0 Å. The polaron is bound by 943 meV, and its mass is 1100. By direction and band, the masses run from about 3.0 to 12 or more, so one mass stands for them only roughly. The polaron's binding and mass count as no value, since so strongly coupled a carrier may well trap itself and hop, which a large polaron's model doesn't describe. Many carriers would lie further from the edge than the band was followed, so the conductivity mass and the polaron's mass are rough.", "Each band within 0.12 eV of an edge is calculated out to 0.4 Å⁻¹ from it, and interpolated smoothly between the calculated directions. The conductivity mass is from the carriers' mean squared speed in those bands, by Boltzmann's weights. Their kT is set to two fifths of the phonons' energy, so that a parabolic band's current would be carried at that energy.", "For the coupling and the range of masses, a band is taken as a parabola in each direction, which understates α and the polaron's mass where it flattens further out. Where it doesn't reach the phonons' energy, the parabola is fitted where it comes nearest to that, and is rough. In the coupling, a split-off band counts by its Boltzmann factor at 300 K, or is left out if it's over 0.04 eV away and flat in some direction. A polaron's mass is the conductivity mass times the factor that Feynman's whole solution gives for the ellipsoid that best fits its band.", "The remaining notes are on the crystal's structure and ground state.", "The crystal lies 59 meV per atom above another structure of this formula, a measured one (COD 9014297) in space group Pnma."]}, "run_times": {"this_property": ["r²SCAN DFPT Γ-point phonons, permittivity and Born charges with their ground state (14 atoms, 4×4×4 k-mesh, further k-points of its own for the field's response): 32 s on 16 vCPUs (Intel Xeon).", "r²SCAN single point with band energies, 3 runs (14 atoms, 4×4×4 k-mesh): from 8 s (bands at 1 k-point) to 34 s (bands at 99 k-points) on 4 vCPUs (Intel Xeon), summing to 64 s.", "Together these used 13 vCPU-minutes."]}}